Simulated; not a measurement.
{"formula": "La3Ga5ZrO14", "space_group": "P321", "property": "large polarons", "method": {"name": "r²SCAN, by Fröhlich's model and Feynman's solution of it, from the band masses, the Born charges and the vibrations at Γ", "program": "dft", "known_error": "In our tests on six simple semiconductors and halides, the electrons' coupling lay within 20% of the value that follows from measurements in five (listed by Devreese, arXiv:cond-mat/0004497) and was half of it in CuCl (whose measured phonon we took from memory), and holes, edges of d or f bands and compounds of Pb, Bi or Po weren't tested."}, "notes": ["Masses are in electron masses, at the polar phonons' energy from each band edge, and α is the Fröhlich coupling. The model leaves out short-range forces, which can trap a carrier whatever its α.", "Here k is in the reciprocal vectors of the cell that is given.", "The remaining notes are on the crystal's structure and ground state.", "The gap in r²SCAN is typically 20 to 30% too narrow, by our tests."], "values": {"electron_frohlich_coupling": 2.95, "electron_polaron_binding_meV": 136, "electron_polaron_mass_m_e": 0.87, "hole_frohlich_coupling": null, "hole_polaron_binding_meV": null, "hole_polaron_mass_m_e": null, "mean_longitudinal_polar_phonon_meV": 44}, "structure": {"cell": {"a": 8.301, "c": 5.168}, "sites": [["La", "3e", 0.4267, 0, 0], ["Ga", "2d", "1/3", "2/3", 0.469], ["Ga", "3f", 0.7529, 0, 0.5], ["Zr", "1a", 0, 0, 0], ["O", "2d", "1/3", "2/3", 0.818], ["O", "6g", 0.083, 0.2295, 0.7551], ["O", "6g", 0.1467, 0.6875, 0.3032]], "relaxed_in": "r²SCAN", "starting_structure": "a calculated one from the Materials Project"}, "ground_state": {"method": "r²SCAN", "program": "dft", "energy_above_hull_meV_per_atom": 4, "magnetic_order": "none"}, "notes_on_the_results": {"notes": ["ε∞ is 3.86 and ε₀ is too large to be sure of, and 1/ε∞ − 1/ε₀, as a mean over directions, is 0.224. The longitudinal polar modes that screen most lie between 8 and 90 meV. One mean stands for them only roughly.", "Electrons, at Γ: the conductivity mass is 0.47, and α uses ⟨√m⟩² = 0.47. Summed over the polar modes, α is 2.95, and with a mean phonon of 44 meV the length √(ħ/2mω) is 13.6 Å. The polaron is bound by 136 meV, and its mass is 0.87.", "Holes, at a point near k = (0, 0, 0.44): the conductivity mass is 3.4, and α uses ⟨√m⟩² = 3.5, over 2 bands. Summed over the polar modes, α is 8.13, and with a mean phonon of 44 meV the length √(ħ/2mω) is 5.0 Å. The polaron is bound by 432 meV, and its mass is 120. The bands' mixing, which is left out, would make the polaron heavier. The polaron's binding and mass are unsure, since so strongly coupled a carrier may well trap itself and hop, which a large polaron's model doesn't describe. None of these numbers for the holes counts as a value, since in r²SCAN another valley at a point near k = (0.27, 0, 0), or a flat stretch of the band, lies within 0.05 eV of their edge, and the model leaves that out."]}, "run_times": {"this_property": ["r²SCAN DFPT Γ-point phonons, permittivity and Born charges with their ground state (23 atoms, 36 k-points, further k-points of its own for the field's response): 6.8 min on 4 vCPUs (Intel Xeon Platinum 8175M).", "r²SCAN single point with band energies, 2 runs (23 atoms, 36 k-points): 18 s (bands at 56 k-points) and 19 s (bands at 71 k-points) on 16 vCPUs (AMD EPYC).", "r²SCAN single point with band energies, 4 runs (23 atoms, 36 k-points): from 15 s (bands at 1 k-point) to 30 s (bands at 21 k-points) on 4 vCPUs (AMD EPYC), summing to 88 s.", "Together these used 43 vCPU-minutes."]}}